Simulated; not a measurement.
{"formula": "La2Si2O7", "space_group": "P2_1/c", "property": "large polarons", "method": {"name": "r²SCAN, by Fröhlich's model and Feynman's solution of it, from the band masses, the Born charges and the vibrations at Γ", "program": "dft", "known_error": "In our tests on six simple semiconductors and halides, the electrons' coupling lay within 20% of the value that follows from measurements in five (listed by Devreese, arXiv:cond-mat/0004497) and was half of it in CuCl (whose measured phonon we took from memory), and holes, edges of d or f bands and compounds of Pb, Bi or Po weren't tested."}, "notes": ["Masses are in electron masses, at the polar phonons' energy from each band edge, and α is the Fröhlich coupling. The model leaves out short-range forces, which can trap a carrier whatever its α.", "The remaining notes are on the crystal's structure and ground state.", "The gap in r²SCAN is typically 20 to 30% too narrow, by our tests."], "caution": "The crystal's structure or ground state is in some doubt; see the notes after the results.", "values": {"electron_frohlich_coupling": 12.7, "electron_polaron_binding_meV": null, "electron_polaron_mass_m_e": null, "hole_frohlich_coupling": null, "hole_polaron_binding_meV": null, "hole_polaron_mass_m_e": null, "mean_longitudinal_polar_phonon_meV": 54}, "structure": {"cell": {"a": 5.444, "b": 8.794, "c": 14.23, "beta": 112.09}, "sites": [["La", "4e", 0.0201, 0.189, 0.2673], ["La", "4e", 0.346, 0.1097, 0.5891], ["Si", "4e", 0.2945, 0.7431, 0.028], ["Si", "4e", 0.4113, 0.5094, 0.6795], ["O", "4e", 0.0754, 0.6529, 0.0598], ["O", "4e", 0.2277, 0.7339, 0.9077], ["O", "4e", 0.2462, 0.5856, 0.7417], ["O", "4e", 0.2738, 0.035, 0.7538], ["O", "4e", 0.3345, 0.1683, 0.1734], ["O", "4e", 0.3315, 0.5821, 0.5668], ["O", "4e", 0.4294, 0.1445, 0.4208]], "relaxed_in": "r²SCAN", "starting_structure": "a calculated one from the Materials Project"}, "ground_state": {"method": "r²SCAN", "program": "dft", "energy_above_hull_meV_per_atom": 5, "magnetic_order": "none"}, "notes_on_the_results": {"notes": ["ε∞ is 3.22 and ε₀ is 13.3, and 1/ε∞ − 1/ε₀, as a mean over directions, is 0.234. The longitudinal polar modes that screen most lie between 25 and 127 meV. One mean stands for them only roughly.", "Electrons, at Γ: the conductivity mass is 15, and α uses ⟨√m⟩² = 11. Summed over the polar modes, α is 12.70, and with a mean phonon of 54 meV the length √(ħ/2mω) is 2.6 Å. The polaron is bound by 1090 meV, and its mass is 7100. With the band's anisotropy, the coupling adds to the polaron's mass, to first order, as α = 15.50 would in a round band. By direction and band, the masses run from about 4.3 to 23 or more, so one mass stands for them only roughly. The polaron's binding and mass count as no value, since so strongly coupled a carrier may well trap itself and hop, which a large polaron's model doesn't describe. Many carriers would lie further from the edge than the band was followed, so the conductivity mass and the polaron's mass are rough.", "Holes, at Γ: by our interpolation, one of their bands is flat, or curves the other way, in some direction, so no mass is given, and the model isn't applied.", "Each band within 0.12 eV of an edge is calculated out to 0.4 Å⁻¹ from it, and interpolated smoothly between the calculated directions. The conductivity mass is from the carriers' mean squared speed in those bands, by Boltzmann's weights. Their kT is set to two fifths of the phonons' energy, so that a parabolic band's current would be carried at that energy.", "For the coupling and the range of masses, a band is taken as a parabola in each direction, which understates α and the polaron's mass where it flattens further out. Where it doesn't reach the phonons' energy, the parabola is fitted where it comes nearest to that, and is rough. In the coupling, a split-off band counts by its Boltzmann factor at 300 K, or is left out if it's over 0.04 eV away and flat in some direction. A polaron's mass is the conductivity mass times the factor that Feynman's whole solution gives for the ellipsoid that best fits its band.", "The remaining notes are on the crystal's structure and ground state.", "The crystal lies 5 meV per atom above another structure of this formula, in space group P4_1."]}, "run_times": {"this_property": ["r²SCAN DFPT Γ-point phonons, permittivity and Born charges with their ground state (44 atoms, 20 k-points, further k-points of its own for the field's response): 2.6 min on 16 vCPUs (AMD EPYC).", "r²SCAN single point with band energies, 3 runs (44 atoms, 20 k-points): from 16 s (bands at 10 k-points) to 50 s (bands at 105 k-points) on 16 vCPUs (AMD EPYC), summing to 86 s.", "Together these used 65 vCPU-minutes."]}}